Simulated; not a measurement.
{"formula": "InAlS3", "space_group": "P2_1/m", "property": "refractive index and optical absorption", "method": {"name": "r²SCAN+rVV10 by independent particles, moved to HSE06's gap, without excitons, local fields, phonons or spin–orbit coupling", "program": "dft", "known_error": "In our tests on 54 crystals with direct gaps over 1.2 eV, it missed the refractive index measured below the gap by 3% on average, while Abbe numbers were about a quarter too high, and absorption near the edge was often only half the measured."}, "notes": ["Local fields would lower the index and the absorption most for light polarised perpendicular to its layers. In our tests on four layered semiconductors, that index less the one within the layers was 0.2 to 0.6 too high, so a large birefringence may be half the real one, and a small one many times too small or of the wrong sign.", "The onsets share the error of HSE06's gap. In our tests on 150 semiconductors to which it gave 1 to 4 eV, HSE06 missed the measured gap by 0.3 eV on average, and was up to about 1 eV too narrow in ionic ones.", "The remaining notes are on the crystal's structure and ground state.", "The gap in r²SCAN+rVV10 is typically 20 to 30% too narrow, by our tests."], "caution": "The crystal's structure or ground state is in some doubt; see the notes after the results.", "structure": {"cell": {"a": 6.4, "b": 3.654, "c": 9.47, "beta": 97.72}, "sites": [["In", "2e", 0.0138, 0.25, 0.2613], ["Al", "2e", 0.4591, 0.25, 0.8324], ["S", "2e", 0.172, 0.25, 0.6373], ["S", "2e", 0.3902, 0.25, 0.2854], ["S", "2e", 0.717, 0.25, 0.047]], "relaxed_in": "r²SCAN+rVV10", "starting_structure": "a calculated one from the Alexandria database"}, "values": {"refractive_index_at_long_wavelengths": 2.42, "electronic_permittivity": 5.86, "refractive_index_at_589_nm": 2.55, "refractive_index_at_589_nm_by_polarisation": {"at 6° from c": 2.43, "along b": 2.47, "nearly perpendicular to the bc plane": 2.75}, "birefringence_at_long_wavelengths": 0.274, "birefringence_at_589_nm": 0.325, "abbe_number": 14, "onset_of_direct_absorption_at_1_per_μm_eV": 3.08, "onset_above_band_gap_eV": 0.29, "onset_of_direct_absorption_at_10_per_μm_eV": 3.67, "direct_absorption_at_589_nm_per_μm": 0, "efficiency_of_an_ideal_solar_cell_0.5_μm_thick_by_direct_absorption_percent": 3.8}, "ground_state": {"method": "r²SCAN+rVV10", "program": "dft", "energy_above_hull_meV_per_atom": 96, "magnetic_order": "none"}, "notes_on_the_results": {"notes": ["Every transition is moved up by 0.62 eV, which makes the least direct gap 2.81 eV, as in HSE06. That is also its band gap, to within 0.02 eV.", "The transition across r²SCAN+rVV10's least direct gap, at Γ, is forbidden or nearly so: its Kane energy 2|p|²/m is under 0.01 eV. The first transition at that point whose mean Kane energy is 1 eV or more lies 0.24 eV higher.", "Some polarisation reaches 1 per μm at 3.03 eV, and at 3.15 eV all of them do, a spread of 0.12 eV. The first polarisation lies at 24° from c and the last at 32° from a, 90° apart.", "Up to 10 eV, the mean ε₂, smoothed by 0.1 eV, has a peak of 9.7 at 7.1 eV.", "Sunlight (AM1.5G) offers 3.2 mA/cm² above the band gap of 2.79 eV, of which a film 500 nm thick on a mirror, with no reflection at its front, absorbs 1.7. With only the radiative loss of a perfect absorber with that gap, a film's efficiency would be 3.8%.", "The remaining notes are on the crystal's structure and ground state.", "Another structure of this formula, one from the Materials Project in space group P6_1, lies 92 meV per atom below the crystal."]}, "run_times": {"this_property": ["HSE06 single point with band energies (10 atoms, 48 k-points, bands at 5 k-points): 10 s on 16 vCPUs (AMD EPYC).", "r²SCAN+rVV10 single point with independent-particle optics (10 atoms, 80 k-points, 76 bands, k·p interpolation between the k-points): 34 s on 4 vCPUs (Intel Xeon).", "r²SCAN+rVV10 single point with independent-particle optics (10 atoms, 80 k-points, 1 k-point for the optics, 18 empty bands): 18 s on 4 vCPUs (Intel Xeon).", "Together these used 6.1 vCPU-minutes."]}}